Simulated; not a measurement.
{"formula": "RaSnTeO6", "space_group": "P312", "property": "refractive index and optical absorption", "method": {"name": "r²SCAN by independent particles, moved to HSE06's gap, without excitons, local fields, phonons or spin–orbit coupling", "program": "dft", "known_error": "In our tests on 54 crystals with direct gaps over 1.2 eV, it missed the refractive index measured below the gap by 3% on average, while Abbe numbers were about a quarter too high, and absorption near the edge was often only half the measured."}, "notes": ["If p, d or f levels of Te form a band edge, spin–orbit coupling mixes them, which can brighten a weak or forbidden transition, though not one that parity forbids, and can shrink the spread between polarisations.", "The remaining notes are on the crystal's structure and ground state.", "Nearly all the compounds of Ra from which the hull is built are copies of like elements' compounds, so a missing competing phase is likelier than usual.", "The gap in r²SCAN is typically 20 to 30% too narrow, by our tests."], "caution": "Some of these results are doubtful; see the notes after them.", "values": {"refractive_index_at_long_wavelengths": 1.79, "electronic_permittivity": 3.2, "refractive_index_at_589_nm": 1.81, "refractive_index_at_589_nm_by_polarisation": {"across c": 1.82, "along c": 1.8}, "birefringence_at_long_wavelengths": 0.022, "birefringence_at_589_nm": 0.023, "abbe_number": 43, "onset_of_direct_absorption_at_1_per_μm_eV": 5.02, "onset_above_band_gap_eV": 0.67, "onset_of_direct_absorption_at_10_per_μm_eV": 5.47, "direct_absorption_at_589_nm_per_μm": 0, "efficiency_of_an_ideal_solar_cell_0.5_μm_thick_by_direct_absorption_percent": 0.0}, "structure": {"cell": {"a": 5.367, "c": 5.964}, "sites": [["Ra", "1a", 0, 0, 0], ["Sn", "1d", "1/3", "2/3", 0.5], ["Te", "1f", "2/3", "1/3", 0.5], ["O", "6l", 0.3955, 0.0183, 0.6876]], "relaxed_in": "r²SCAN", "starting_structure": "a guess, made by putting other elements into another crystal's structure, with its cell estimated from like compounds, by learned potentials and a fit to DFT's volumes"}, "ground_state": {"method": "r²SCAN", "program": "dft", "energy_above_hull_meV_per_atom": 0, "magnetic_order": "none"}, "notes_on_the_results": {"notes": ["Every transition is moved up by 1.04 eV, which makes the least direct gap 4.44 eV, as in HSE06. The band gap in HSE06 is 4.35 eV, and without phonons nothing is absorbed between the two.", "The transition across r²SCAN's least direct gap, at Γ, is forbidden or nearly so: its Kane energy 2|p|²/m is under 0.01 eV. The first transition at that point whose mean Kane energy is 1 eV or more lies 0.70 eV higher.", "Direct absorption that is under 1 per μm, but can still matter in a thick piece, begins at the least direct gap of 4.44 eV.", "Some polarisation reaches 1 per μm at 4.88 eV, and at 5.11 eV all of them do, a spread of 0.23 eV. By axis, it is first reached at 5.11 eV across c and 4.88 eV along c.", "Up to 11 eV, the mean ε₂, smoothed by 0.1 eV, has peaks of 1.9 at 6.6 eV, 2.4 at 8.5 eV and 5.8 at 10.5 eV.", "Spin–orbit coupling, which is left out, narrows the least direct gap by 0.07 eV, and may move the onsets by as much.", "The onsets share the error of HSE06's gap. In our tests on crystals other than halides to which it gave 4 to 6 eV, HSE06 missed 14 measured band gaps by 0.4 eV on average, nearly always too narrow, and 28 edges of absorption by as much, either way."]}, "run_times": {"this_property": ["HSE06 single point with band energies (9 atoms, 4×4×4 k-mesh, bands at 1 k-point): 11 s on 16 vCPUs (AMD EPYC).", "r²SCAN single point with independent-particle optics, 2 runs (9 atoms, 150 k-points): 17 s (1 k-point for the optics, 21 empty bands) and 16 min (36 empty bands, k·p interpolation between the k-points) on 4 vCPUs (Intel Xeon).", "Together these used 67 vCPU-minutes."]}}